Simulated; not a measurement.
{"film": "amorphous In–Zn oxide (In:Zn = 1:1)", "defect": "an oxygen vacancy", "method": "Plane-wave PAW DFT in VASP 6.6.1, with the potentials In_d, Ga_d_GW, Zn, O and H, at 450 eV, in a periodic amorphous cell of about 72 metal atoms, made self-consistent at the one k-point (¼, ¼, ¼). Each run begins with a rough one in PBEsol, which in a charged cell gives a BRMIX warning, as it starts from neutral atoms. Every run is a single point at a structure that r²SCAN relaxed in our DFT code, in a cell that a learned potential had quenched. A defect's structure is a minimum from a search about one site. It needn't be the lowest there, nor its charge the stable one. The cell has one defect for about 100 O, and a uniform background cancels any charge. Its O are matched to the perfect film's by the least movement, which also names any vacant site, and a distance from the defect is from the nearest of that site and its H. r²SCAN and LAK are meta-GGAs, and HSE06 is a screened hybrid. A shift is a core electron's binding energy, as XPS sees it, less its element's mean in the perfect cell. An initial-state shift has no hole, and is that of the depth of r²SCAN's 1s level, for the metals too. A shift with the hole comes from the cost in total energy of taking an electron from one atom's O 1s, In 3d, Ga 2p or Zn 2p shell and out of the cell, while the valence electrons relax, without spin, and the atoms and the other core electrons are held. That cost less the 1s level's depth is set against its mean over eight O, or two atoms of that metal, drawn at random from the perfect cell, and the difference is added to the initial-state shift. A defect's cell is aligned with the perfect one on the levels of the half of the atoms that lie furthest from the defect. The atoms described are any hydroxyl's O, the nearest metal to any H on metal and, where electrons are trapped, the nearby metal or pair of metals whose spheres gain most s electrons in r²SCAN. Beside an H, those must also match the metals that hold the electrons in our DFT code. If that leaves no O or no metal, the most changed one is added, which is that within 4 Å whose 1s level the defect moves most, up or down. In, Ga and Zn count as bonded to O within 2.65, 2.35 and 2.5 Å, and to H within 2.45, 2.2 and 2.25, and H to O within 1.3.", "film's_making": "The film is modelled by 7 cubic, periodic and stoichiometric cells of 162 atoms, with no surface and no hydrogen of their own. A learned potential cooled each from a melt, at 10 K/ps from 1,900 to 700 K, at no pressure. 5 more of this film's cells were dropped for beginning to crystallise. r²SCAN relaxed the cells to zero pressure, though a cube keeps a shear stress of about 1 GPa, and aged them: it put a vacancy (neutral, and +2) or a proton at each O, or a hydride beside each metal atom, relaxed, undid that and relaxed again, and kept any form that was over 0.04 eV lower with no O–O or metal–metal bond. A wider search can still find lower ones. A sputtered or ALD film isn't made so, and its structure may differ.", "known_errors": "An initial-state shift can have the wrong sign beside a defect: in our first 450 or so defects, r²SCAN's hole added 0.4 to 1.0 eV at a hydroxyl, and took 0.3 to 1.0 eV from a metal with trapped electrons, 0.2 ± 0.1 from a hydride's metal and 0.1 ± 0.2 from an O beside a vacancy. Beside a charged defect that was alone, with no free carriers, the shifts would be roughly 0.2 eV higher for each positive charge and lower for each negative one, which can be 100% of them, and that isn't added. The few drawn atoms leave the zero of the shifts with a hole unsure by about 0.04 eV, or 8% of a shift of 0.5 eV. In five defects' cells, a cutoff of 600 eV or four k-points moved r²SCAN's shifts by at most 0.01 eV, or 2% of their mean size. Between gases, such shifts were within about 5% of those of PySCF with all electrons, though each metal had only two or three gases. No larger cell was tried, and no second code has repeated a film.", "lab_check": "Against hydroxyls' measured O 1s shifts in eight crystalline hydroxides and oxyhydroxides, r²SCAN's were 14% (0.16 eV) off on average, mostly too small, which passes our bar of 25%. LAK's and HSE06's were 12% off. In amorphous InGaZnO₄, ZnGa₂O₄ and ZnAl₂O₄, seven separations of O 1s from a metal's line, less the same in that metal's own oxide, were 92% (0.23 eV) off in r²SCAN, which misses that bar, though the sources themselves scatter by 0.1 to 0.3 eV. The shifts of metal–metal bonds in GaSe and InSe had the right sign and were 33% too small, but are too few for a test. No shift at a vacancy or a hydride was checked.", "series": "XPS shifts: oxygen vacancies in amorphous In–Zn oxide (In:Zn = 1:1)", "cell": {"name": "cell 2, site 135", "atoms_with_no_defect": "In36 Zn36 O90", "side_Å": 12.77, "film's_density_g/cm³": 6.32}, "charge": "+2", "metals_about_the_vacant_site_in_the_perfect_film": "In3Zn", "atoms_within_4_Å_of_the_defect_or_described_below,_by_their_numbers_in_this_cell,_xyz_in_Å": "the vacant site: 0.00 0.00 0.00; O 139: -0.26 -1.47 -0.41; Zn 47: 0.73 -0.49 -1.92; In 4: -2.10 -0.59 0.03; O 96: -1.46 1.14 1.48; In 32: 0.08 2.39 0.83; In 6: 1.42 -2.25 0.54; O 140: -0.86 0.87 -2.57; O 127: 1.74 1.50 1.92; O 130: 2.37 -1.72 -1.20; O 132: 1.53 -1.69 2.46; O 102: 2.04 0.78 -2.56; O 126: 1.41 3.02 -0.59; Zn 59: -2.09 2.08 -1.72; O 74: -2.51 -1.44 1.86; O 149: -2.45 -1.55 -1.90; O 111: -3.27 1.03 -0.56; In 8: 1.38 0.12 3.54; O 95: -1.75 3.38 -0.19; In 34: -1.17 -3.19 -1.74; O 81: 0.13 -1.93 -3.30; Zn 39: 2.94 2.17 -1.49", "atoms": [{"line": "O 1s of atom 96", "is": "the most changed O within 4 Å", "neighbours_(and_how_many_O_each_metal_has)": "In at 2.09 Å (5 O), In at 2.19 Å (6 O), In at 2.28 Å (6 O), In at 2.34 Å (5 O)", "from_the_defect_Å": 2.37, "in_the_perfect_film": "In at 2.12 Å (6 O), In at 2.13 Å (6 O), In at 2.15 Å (6 O), In at 2.57 Å (5 O)", "moved_from_there_Å": 0.85, "initial-state_shift_in_r²SCAN_eV": 0.26, "of_which_the_change_from_the_perfect_film_eV": 0.7, "shift_with_the_hole_eV": {"r²SCAN": 0.24, "LAK": 0.26, "HSE06": 0.28}}, {"line": "In 3d of atom 32", "is": "the most changed metal within 4 Å", "neighbours": "O at 2.05, 2.09, 2.14, 2.18 and 2.32 Å; nearest metal Zn at 2.99 Å", "from_the_defect_Å": 2.54, "in_the_perfect_film": "O at 2.09, 2.12, 2.16, 2.23, 2.28 and 2.52 Å; nearest metal Zn at 3.07 Å", "moved_from_there_Å": 0.3, "initial-state_shift_in_r²SCAN_eV": 0.36, "of_which_the_change_from_the_perfect_film_eV": 0.47, "shift_with_the_hole_eV": {"r²SCAN": 0.34, "LAK": 0.35, "HSE06": 0.39}}], "other_atoms_within_4_Å": {"columns": "the atom (and its neighbours), its distance from the defect in Å, its initial-state shift in r²SCAN, and the change in that from the perfect film, in eV", "rows": ["O 139 (In3Zn, was In4) 1.55 0.28 0.12", "Zn 47 (5 O) 2.11 -0.04 0.19", "In 4 (5 O) 2.18 0.19 0.39", "In 6 (4 O, was 5 O) 2.71 0.28 0.23", "O 140 (In2Zn2) 2.84 0.27 0.14", "O 127 (In2Zn2) 2.99 0.14 0.27", "O 130 (InZn3) 3.16 0.09 0.08", "O 132 (In3Zn) 3.35 -0.24 -0.03", "O 102 (InZn3) 3.36 -0.49 -0.07", "O 126 (In2Zn) 3.38 0.11 0.33", "Zn 59 (4 O) 3.41 0.37 0.12", "O 74 (In3) 3.44 0.04 0.48", "O 149 (In3Zn) 3.47 0.00 -0.24", "O 111 (In2Zn2) 3.48 0.21 0.05", "In 8 (6 O) 3.80 -0.32 -0.05", "O 95 (In3Zn) 3.81 0.47 0.51", "In 34 (6 O, was 5 O) 3.82 0.00 -0.11", "O 81 (In3Zn2, was In2Zn2) 3.83 -0.12 0.18", "Zn 39 (4 O) 3.94 -0.28 0.23"]}, "initial-state_shifts_in_r²SCAN_of_the_cell's_89_O": {"mean_change_from_the_perfect_film_of_the_13_within_4_Å_eV": 0.19, "greatest_eV": {"here": 0.76, "at_the_same_sites_in_the_perfect_film": 0.64}, "number_over_+0.8_eV": {"here": 0, "at_the_same_sites_in_the_perfect_film": 0}}, "rough_addition_to_the_shifts_beside_the_defect_if_it_were_alone,_with_no_background_or_free_carriers,_as_a_point_charge_in_the_film's_calculated_static_permittivity_eV": 0.36, "mean_seconds_for_one_hole_on_16_vCPUs,_with_the_last_two_starting_from_r²SCAN's_orbitals": {"the start in PBEsol": 191, "r²SCAN": 392, "LAK": 428, "HSE06": 2244}, "run_times": ["r²SCAN ground state, with core levels and field gradients, in VASP, 2 runs (161 to 162 atoms): 742 to 1,083 s each on 16 vCPUs (AMD EPYC, Intel Xeon).", "single points with a core hole in r²SCAN, then LAK, then HSE06, in VASP, 2 runs (161 atoms): 3,064 to 3,450 s each on 16 vCPUs (AMD EPYC).", "LAK ground state, with core levels and field gradients, in VASP (161 atoms): 898 s on 16 vCPUs (Intel Xeon).", "HSE06 ground state, with core levels and field gradients, in VASP (161 atoms): 2,167 s on 16 vCPUs (AMD EPYC)."]}